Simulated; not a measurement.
{"formula": "Rb5KBi2", "space_group": "P-6m2", "property": "spin–orbit splittings at the band edges", "method": {"name": "r²SCAN with spin–orbit coupling", "program": "dft", "known_error": "In our tests on 11 semiconductors with no atom heavier than tellurium, r²SCAN's split-off energies were typically 5% under the measured ones (in Carrier and Wei, arXiv:cond-mat/0403409), while its gaps are usually too narrow, and its spin splittings have had only one test against measurement (Sakano et al., arXiv:1205.3005)."}, "notes": ["The bands, and so the gap, were made self-consistent with spin–orbit coupling, with no atom moved.", "The remaining notes are on the crystal's structure and ground state.", "Without spin–orbit coupling, the gap in r²SCAN+rVV10 of a compound of Pb, Bi or Po can be far wider than the real one, as it is in PbTe and Bi₂Te₃.", "With spin–orbit coupling a gap in r²SCAN+rVV10 is usually too narrow, so it needn't be nearer the real one than the gap without."], "structure": {"cell": {"a": 6.319, "c": 11.354}, "sites": [["Rb", "1a", 0, 0, 0], ["Rb", "2h", "1/3", "2/3", 0.3335], ["Rb", "2i", "2/3", "1/3", 0.1664], ["K", "1b", 0, 0, 0.5], ["Bi", "1c", "1/3", "2/3", 0], ["Bi", "1f", "2/3", "1/3", 0.5]], "relaxed_in": "r²SCAN+rVV10", "starting_structure": "a calculated one from the Open Quantum Materials Database"}, "values": {"r²SCAN_gap_without_the_coupling_eV": 0.21, "r²SCAN_gap_with_the_coupling_eV": 0.0}, "ground_state": {"method": "r²SCAN+rVV10", "program": "dft", "energy_above_hull_meV_per_atom": 4, "magnetic_order": "none"}, "notes_on_the_results": {"notes": ["With the coupling any gap is under 0.05 eV in this functional, so there are no band edges to tell of.", "The remaining notes are on the crystal's structure and ground state.", "Spin–orbit coupling takes the ground state's density of states at the Fermi level from 0.00 to 0.84 per eV per atom."]}, "run_times": {"this_property": ["r²SCAN single point, 2 runs (8 atoms): 10 s (32 k-points) and 16 s (144 k-points) on 4 vCPUs (Intel Xeon).", "r²SCAN single point with band energies, 2 runs (8 atoms, 75 k-points): 24 s (bands at 25 k-points) and 35 s (bands at 56 k-points) on 4 vCPUs (Intel Xeon).", "r²SCAN+SOC single point with band energies (8 atoms, 75 k-points, with a search for the band edges over many further k-points): 30 s on 16 vCPUs (Intel Xeon).", "Together these used 14 vCPU-minutes."]}}